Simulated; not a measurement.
{"reaction": "SbH2(NHMe) → SbH2 + NHMe", "what": "Loss of NHMe from dihydrido(methylamido)antimony as a radical, in the gas", "ligands": {"NHMe": "methylamido"}, "about": "Each species is calculated as one uncharged molecule in vacuum, in its lowest form found, whatever its form in a real solid, liquid or vapour. Molecules are chosen to fill series, and some have never been made.", "series": ["Loss of NHMe from MH2(NHMe) as a radical, in the gas", "Loss of X from SbH2X as a radical, in the gas", "Loss of NHMe from Sb(NHMe)Z2 as a radical, in the gas"], "method": {"program": "The DFT code, in Gaussian basis sets, with all electrons and scalar relativity (X2C).", "structures": "Shapes, conformers and spins were searched with the learned potential OrbMol-v2. The lowest few of each spin were then relaxed in PBE0-D3(BJ), which also gave the harmonic vibrations. That used x2c-TZVPPall on C and H, and the energies' basis on other atoms.", "energies": "Single points on those structures, each with a search for lower electronic states, in x2c-TZVPPall (quadruple zeta from K on) with added diffuse functions, and with no counterpoise correction. Open shells are unrestricted, and so is a singlet where that lowers it. Each species has the spin that is lowest in ωB97M-V, which is the main method. ωB97M(2) is a double hybrid.", "CCSD(T)": "On restricted Hartree–Fock orbitals, in x2c-TZVPPall, plus MP2's change on going to x2c-QZVPPall with added diffuse functions. Hf to Hg instead have cc-pwCVTZ-PP and cc-pwCVQZ-PP, with core potentials. The valence is correlated, with any shells just under it, and the rest is frozen. It isn't extrapolated to a complete basis.", "thermal_terms": "An ideal gas at 1 bar, of rigid rotors with PBE0-D3(BJ)'s unscaled harmonic vibrations. The entropy of modes under about 100 cm⁻¹ is damped by Grimme's formula. Only one conformer counts, so entropies and free energies of floppy molecules are rough. All the methods share these terms, and the spin–orbit shift.", "charges_and_bond_orders": "Intrinsic charges and spin populations come from the DFT code's own form of intrinsic atomic orbitals, and bond orders are Wiberg–Mayer indices in similar orbitals.", "spin_orbit_coupling": "Its shift is that of self-consistent two-component PBE0, in a triple-zeta basis with spin–orbit core potentials on heavy atoms. A light degenerate radical has its first-order lowering instead, and a free F, Cl or Br atom has its hydride's shift plus that lowering (an atom's from the DFT code's built-in PBE atom)."}, "check_against_measurements": "This reaction counts as unchecked, as the check had too few cases like it. On 36 measured main-group bond enthalpies (nearly all to H, halogens or alkyls, and none of them to Ga or In), ωB97M-V is off by a mean of 10 kJ/mol (3.1%), and passes the marks that were set beforehand.", "check_of_the_search": "Of 139 random reactions that were searched again, with 2.5 times the effort and other random starts, 0 of 263 species and 2 of 32 saddles came out over 4 kJ/mol lower. The largest fall in a barrier was 41 kJ/mol (13%). The reaction enthalpies moved by a mean of 0.1 kJ/mol (0.04%). That leaves out 1 whose repeat hadn't ended.", "products_less_reactants": {"enthalpy_at_298_K_kJ_per_mol": {"ωB97M-V": 226.4, "PBE0-D3(BJ)": 220.2, "r²SCAN-D4": 207.7, "ωB97M(2)": 236.0, "CCSD(T)": 229.9}, "agreement": "The 5 values agree on its sign. They span 28 kJ/mol, or 12% of ωB97M-V's.", "its_parts_kJ_per_mol": {"ωB97M-V electronic energy": 242.4, "spin–orbit shift": -1.0, "PBE0-D3(BJ) zero-point energy": -20.3, "heating to 298 K": 5.2}, "PBE0-D3(BJ)_entropy_at_298_K_J_per_mol_K": 163, "ωB97M-V_Gibbs_energy_at_1_bar_kJ_per_mol": {"298 K": 178, "500 K": 145, "700 K": 113}, "D3(BJ)_dispersion's_part_of_PBE0's_value_kJ_per_mol": 8.0}, "the_broken_bond_in_PBE0-D3(BJ)": {"ligand": "NHMe", "distances_Å": {"Sb–N": 2.027}, "bond_order": 0.9, "relaxed_force_constant_N_per_m": 255, "ligand's_intrinsic_charge_e": -0.33, "ligand's_Bader_charge_e": -0.5, "electronic_energy_to_part_the_unrelaxed_fragments_kJ_per_mol": 240, "their_relaxation_afterwards_kJ_per_mol": {"the rest": 0, "the ligand": -5}}, "ceilings_on_the_rate": {"method": "A rough ceiling, as no path was searched: the equilibrium constant, times the rate at which the two products would rejoin if every collision of hard spheres 5 Å across did so, and at most kT/h. A barrier to rejoining, a change of spin or the need to line up makes the real rate lower, perhaps by powers of ten. It's the forward rate alone, in the high-pressure limit, so a small molecule at a reactor's pressure can be far slower, and a surface far faster. The rates aren't checked against measurements, and an error of 10 kJ/mol changes one 8-fold at 300 °C. The methods share their entropies, whose error can be tenfold too, and isn't in the spread.", "200 °C": {"log10_of_the_rate_per_s": {"ωB97M-V": -6.6, "PBE0-D3(BJ)": -5.9, "r²SCAN-D4": -4.5, "ωB97M(2)": -7.6, "CCSD(T)": -7.0}, "spread_across_methods_in_powers_of_ten": 3.1, "in_ωB97M-V": {"set_by": "the products' parting", "ΔH_kJ_per_mol": 226, "log10_of_the_prefactor_of_exp(−ΔH/RT)_per_s": 18.4}}, "300 °C": {"log10_of_the_rate_per_s": {"ωB97M-V": -2.3, "PBE0-D3(BJ)": -1.7, "r²SCAN-D4": -0.6, "ωB97M(2)": -3.2, "CCSD(T)": -2.6}, "spread_across_methods_in_powers_of_ten": 2.6, "in_ωB97M-V": {"set_by": "the products' parting", "ΔH_kJ_per_mol": 225, "log10_of_the_prefactor_of_exp(−ΔH/RT)_per_s": 18.2}}, "400 °C": {"log10_of_the_rate_per_s": {"ωB97M-V": 0.7, "PBE0-D3(BJ)": 1.2, "r²SCAN-D4": 2.2, "ωB97M(2)": 0.0, "CCSD(T)": 0.5}, "spread_across_methods_in_powers_of_ten": 2.2, "in_ωB97M-V": {"set_by": "the products' parting", "ΔH_kJ_per_mol": 224, "log10_of_the_prefactor_of_exp(−ΔH/RT)_per_s": 18.1}}}, "species": [{"species": "SbH2(NHMe)", "name": "dihydrido(methylamido)antimony", "formula": "CH6NSb", "spin": "singlet", "starts_relaxed": {"by the learned potential": 24, "by DFT, until clearly higher": 2}, "in_PBE0-D3(BJ)": {"bonds_to_the_centre": [{"ligand": "H", "count": 1, "distances_Å": {"Sb–H": 1.713}, "bond_order": 0.96, "relaxed_force_constant_N_per_m": 222, "ligand's_intrinsic_charge_e": -0.11}, {"ligand": "H", "count": 1, "distances_Å": {"Sb–H": 1.728}, "bond_order": 0.93, "relaxed_force_constant_N_per_m": 206, "ligand's_intrinsic_charge_e": -0.14}, {"ligand": "NHMe", "count": 1, "distances_Å": {"Sb–N": 2.027}, "bond_order": 0.9, "relaxed_force_constant_N_per_m": 255, "ligand's_intrinsic_charge_e": -0.33}], "angles_degrees": {"H–Sb–H": [90], "H–Sb–N": [93, 98]}, "centre's_charge_e": {"intrinsic": 0.58, "Bader": 1.2}, "dipole_moment_D": 0.83, "highest_filled_level_eV": -6.76, "orbital_gap_eV": 5.99, "zero_point_energy_kJ_per_mol": 177.2, "entropy_at_298_K_J_per_mol_K": 317, "strongest_harmonic_infrared_bands_[cm⁻¹,km/mol]": [[480, 83], [1119, 57], [1880, 218], [1946, 169], [2984, 74]], "atoms_Å": "Sb 0.000 0.000 0.000; H -1.096 0.503 1.217; H 1.321 0.557 0.965; C -0.033 2.976 -0.472; N -0.275 1.687 -1.089; H -0.277 3.779 -1.174; H 0.998 3.128 -0.125; H -0.689 3.090 0.394; H 0.183 1.609 -1.986"}}, {"species": "SbH2", "name": "antimony dihydride", "formula": "H2Sb", "spin": "doublet", "⟨S²⟩_in_ωB97M-V": 0.754, "starts_relaxed": {"by the learned potential": 8, "by DFT, until clearly higher": 3}, "in_PBE0-D3(BJ)": {"bonds_to_the_centre": [{"ligand": "H", "count": 2, "distances_Å": {"Sb–H": 1.712}, "bond_order": 0.99, "relaxed_force_constant_N_per_m": 225, "ligand's_intrinsic_charge_e": -0.09}], "angles_degrees": {"H–Sb–H": [90]}, "centre's_charge_e": {"intrinsic": 0.17, "Bader": 0.66}, "centre's_intrinsic_spin_population": 1.05, "dipole_moment_D": 0.24, "highest_filled_level_eV": -6.38, "orbital_gap_eV": 3.27, "zero_point_energy_kJ_per_mol": 28.4, "entropy_at_298_K_J_per_mol_K": 235, "strongest_harmonic_infrared_bands_[cm⁻¹,km/mol]": [[839, 34], [1955, 329]], "atoms_Å": "Sb 0.000 0.000 0.000; H -0.379 -0.362 1.630; H 1.387 -0.999 0.090"}}, {"species": "NHMe", "name": "methylaminyl radical", "formula": "CH4N", "smiles": "C[NH]", "spin": "doublet", "⟨S²⟩_in_ωB97M-V": 0.754}], "run_times": ["search over shapes, conformers and spins, with the learned potential OrbMol-v2, 3 runs (3 to 9 atoms): 14 to 23 s each on 4 vCPUs (AMD EPYC).", "PBE0-D3(BJ) relaxations and vibrations, in the DFT code, 3 runs (3 to 9 atoms): 23 to 146 s each on 4 vCPUs (AMD EPYC).", "single points in four functionals, with PBE0's charges and bond orders, in the DFT code, 3 runs (3 to 9 atoms): 16 to 64 s each on 4 vCPUs (AMD EPYC).", "PBE0 single points without and with spin–orbit coupling, in the DFT code, 3 runs (3 to 9 atoms): 6 to 8 s each on 4 vCPUs (AMD EPYC).", "CCSD(T) in a triple-zeta basis, and MP2 in a quadruple-zeta one, in the DFT code (9 atoms): 29 s on 8 vCPUs (AMD EPYC).", "CCSD(T) in a triple-zeta basis, and MP2 in a quadruple-zeta one, in the DFT code, 2 runs (3 to 6 atoms): 6 to 11 s each on 4 vCPUs (AMD EPYC).", "PBE0-D3(BJ) single points of the two unrelaxed fragments, in the DFT code (3 atoms): 8 s on 4 vCPUs (AMD EPYC)."]}